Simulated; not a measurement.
{"formula": "InGaO3", "space_group": "R-3", "property": "point defect", "of": {"defect": "In on Ga's site"}, "method": {"name": "HSE06 supercell at one k-point, with the atoms held where r²SCAN left them after a search in PBEsol, and corrected for its size", "program": "VASP 6.6.1, with our DFT code for the band gap and the permittivities, and pydefect 0.10.1 for the correction", "known_error": "This sort of defect wasn't checked systematically, but donors' levels deeper than 0.1 eV were 0.3 eV from measured ones on average, and anion vacancies' 0.5 eV."}, "notes": ["Charges from +2 to −2 were calculated, in a supercell of 80 atoms whose images lie 10.5 Å apart. There, at one mean-value k-point, away from Γ, VASP relaxed 14 defect structures with PBEsol, and then, with r²SCAN, the best at each charge that the defect held. A relaxation stops, often at its first step in the second functional, once it is predicted to gain under 4 meV more in the first or 8 meV in the second, and that gain is counted. One that runs out of steps may have up to 50 meV left. The size correction (after Kumagai and Oba) uses a static permittivity of 12.1 to 16.2 by axis.", "An electron that might trap itself beside it wasn't sought.", "The remaining notes are on the crystal's structure and ground state.", "The gap of an oxide of Zn, Cd, In or tetravalent Sn in r²SCAN is often half the real one."], "caution": "Some of these results are doubtful; see the notes after them.", "values": {"stable_charges": null, "transition_levels": null}, "structure": {"cell": {"a": 5.226, "c": 14.113}, "sites": [["In", "6c", 0, 0, 0.1382], ["Ga", "6c", 0, 0, 0.3504], ["O", "18f", 0.0223, 0.3797, 0.9216]], "relaxed_in": "r²SCAN", "starting_structure": "a calculated one from the Alexandria database"}, "ground_state": {"method": "r²SCAN", "program": "our DFT code", "energy_above_hull_meV_per_atom": 44, "magnetic_order": "none"}, "notes_on_the_results": {"notes": ["VASP then ran HSE06 on two of the defect's structures and on the perfect cell, with the atoms held. Those are the states that were stable in r²SCAN or might become so, and the hybrid hasn't tested any other charge. The valence-band top is the perfect cell's highest level, moved by r²SCAN's step from its k-point to the true top, and the gap of 3.4 eV is HSE06's by our DFT code.", "Its levels in HSE06 aren't settled, since the study in r²SCAN, with self-interaction taken out, traps a hole on it, and the hybrid binds it less than that study does, and by under 0.6 eV if at all, on a structure from that study.", "Counting from the valence-band top, the study from r²SCAN's energies, in the same gap, has (+1/0) at 0.53 eV. That study's energy at a charge of +1 isn't plain r²SCAN's, whose self-interaction tends to spread a carrier. The trapped hole's energy is taken from its orbital, as calculated in the same structure without that carrier. Not all of that study's levels are settled.", "These further numbers aren't settled. By HSE06's own states, at +1 and 0, (+1/0) lies 0.23 eV above the valence-band top.", "The remaining notes are on the crystal's structure and ground state.", "The crystal lies 44 meV per atom above another structure of this formula, a measured one (COD 4031807) in space group P6_3/mmc."]}, "run_times": {"this_property": ["Our DFT code, r²SCAN single point (10 atoms, 98 k-points): 7 s on 4 vCPUs (AMD EPYC).", "Our DFT code, HSE06 single point with band energies (10 atoms, 98 k-points, bands at 3 k-points): 50 s on 16 vCPUs (AMD EPYC).", "Our DFT code, r²SCAN single point with band energies (10 atoms, 196 k-points, bands at 4 k-points): 9 s on 4 vCPUs (AMD EPYC).", "Our DFT code, r²SCAN DFPT Γ-point phonons, permittivity and Born charges with their ground state (10 atoms, 5×5×5 k-mesh, further k-points of its own for the field's response): 31 s on 16 vCPUs (AMD EPYC).", "pydefect, finite-size charge corrections, 20 runs: 2 to 3 s each on 4 vCPUs, summing to 44 s.", "Its runs, timed or not, include those on the perfect crystal, and the semilocal search for the defect's structures."]}}